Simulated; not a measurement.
{"formula": "Ba2MgAu3Sn4", "space_group": "P-4m2", "property": "relaxed structure and formation energy", "method": {"name": "r²SCAN", "program": "dft", "known_error": "On alloys and other crystals with few anions or none in our tests, it missed measured formation enthalpies by 0.05 eV per atom and volumes by 1.5% on average. Its competing phases and elements may have used any of our builds. Put on one zero, their energies agreed within 0.13 meV per atom in nine of ten, but about one magnetic run in fifty ended in another state."}, "notes": ["A learned potential took the relaxation's first steps, and DFT finished it. No distortion of lower symmetry was looked for, except any that an order of spins or orbitals brings, so the crystal may be unstable against one.", "The values with spin–orbit coupling rest on a further run, with no atom moved. All the others leave it out.", "The hull is built from a list of measured and predicted phases of these elements, in the same method. Most of those were relaxed by a learned potential and then loosely by DFT, which in a few left the potential's cell as it was.", "In our tests the cohesive energies of 22 transition metals missed by 0.4 eV per atom on average, and a compound carries its elements' errors in proportion.", "The states at the Fermi level are averaged over about 0.1 eV.", "A label such as Au1 counts that element's sites, in the structure's order.", "The formation energy is relative to bcc Ba, hcp Mg, fcc Au and grey Sn.", "Our list of phases has no other structure of this formula, so none was compared.", "r²SCAN puts grey tin, the reference for Sn, about 0.1 eV per atom too far below white tin, the metal (against the real difference in Mehl et al., arXiv:2010.07168). So a metal's formation energy can be about 0.1 eV too high for each Sn atom, as our fit to measured intermetallics also finds, with a wide scatter. That changes its energy above the hull only where elemental Sn is a competing phase."], "structure": {"cell": {"a": 4.764, "c": 11.777}, "sites": [["Ba", "2g", 0, 0.5, 0.2516], ["Mg", "1a", 0, 0, 0], ["Au", "1b", 0.5, 0.5, 0], ["Au", "2g", 0, 0.5, 0.6303], ["Sn", "1c", 0.5, 0.5, 0.5], ["Sn", "1d", 0, 0, 0.5], ["Sn", "2g", 0, 0.5, 0.864]], "relaxed_in": "r²SCAN", "before_relaxation": {"source": "a calculated one from the Alexandria database", "space_group": "P-4m2", "cell": {"a": 4.799, "c": 11.878}, "sites": [["Ba", "2g", 0, 0.5, 0.2507], ["Mg", "1a", 0, 0, 0], ["Au", "1b", 0.5, 0.5, 0], ["Au", "2g", 0, 0.5, 0.6316], ["Sn", "1c", 0.5, 0.5, 0.5], ["Sn", "1d", 0, 0, 0.5], ["Sn", "2g", 0, 0.5, 0.8646]]}}, "values": {"formation_energy_eV_per_atom": -0.635, "energy_above_hull_meV_per_atom": 28, "cohesive_energy_eV_per_atom": 3.54, "band_gap_eV": 0.0, "states_at_fermi_level_per_eV_per_atom": 0.35, "unenhanced_sommerfeld_coefficient_mJ_per_K2_per_mol_of_atoms": 0.83, "density_g_per_cm3": 8.48, "volume_Å3_per_atom": 26.73, "magnetic_order": "none", "formation_energy_with_spin_orbit_eV_per_atom": -0.643, "band_gap_with_spin_orbit_eV": 0.0, "states_at_fermi_level_with_spin_orbit_per_eV_per_atom": 0.36, "dimensions_of_bonding": 3, "is_polar": false, "nearest_neighbours_Å": {"Au–Sn": 2.75, "Mg–Sn": 2.87, "Ba–Sn": 3.63}, "neighbours": {"Ba": "8 Sn (4 at 3.63 and 4 at 3.77 Å), 6 Au (4 at 3.64 and 2 at 3.80 Å) and 2 Mg at 3.80 Å", "Mg": "4 Sn at 2.87 Å, 4 Au at 3.37 Å and 4 Ba at 3.80 Å", "Au1": "4 Sn at 2.87 Å, 4 Mg at 3.37 Å and 4 Ba at 3.80 Å", "Au2": "5 Sn (1 at 2.75 and 4 at 2.83 Å) and 4 Ba at 3.64 Å", "Sn1 and Sn2": "4 Au at 2.83 Å, 4 Sn at 3.37 Å and 4 Ba at 3.77 Å [distorted cuboctahedron]", "Sn3": "3 Au (1 at 2.75 and 2 at 2.87 Å), 2 Mg at 2.87 Å and 4 Ba at 3.63 Å"}, "lowest_mixture_of_other_formulas": [{"formula": "BaAuSn2", "space_group": "Cmcm", "share_of_atoms": 0.8, "formation_energy_eV_per_atom": -0.675, "structure_is_by_analogy": true}, {"formula": "MgAu", "space_group": "Pm-3m", "share_of_atoms": 0.2, "formation_energy_eV_per_atom": -0.61, "structure_is_from": "the Materials Project"}], "energy_above_that_mixture_meV_per_atom": 28}, "notes_on_the_results": {"notes": ["No lower state came from starting with parallel spins."]}, "run_times": {"relaxation_and_ground_state": ["The learned potential PET-MAD, first guess at the structure, which DFT may not use (10 atoms): 18 s on 4 vCPUs (AMD EPYC).", "r²SCAN single point, 5 runs (10 atoms): from 12 s (128 k-points, light settings) to 33 s (384 k-points) on 4 vCPUs (AMD EPYC), summing to 1.8 min.", "r²SCAN relaxation, 2 runs (10 atoms, 4 steps): 12 s (144 k-points) and 16 s (384 k-points) on 16 vCPUs (AMD EPYC).", "r²SCAN single point with band energies (10 atoms, 192 k-points, bands at 104 k-points): 17 s on 16 vCPUs (AMD EPYC).", "r²SCAN single point with density of states (10 atoms, 72 k-points, 576-point k-mesh for the density of states): 29 s on 4 vCPUs (AMD EPYC).", "r²SCAN+SOC single point with density of states (10 atoms, 72 k-points, 576-point k-mesh for the density of states): 30 s on 16 vCPUs (AMD EPYC).", "Together these used 30 vCPU-minutes."]}}